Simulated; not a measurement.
{"defect": "N in place of Si", "place": "0.3 Å into the Si from interface 1, the (001) interface of Si₀.₇₅Ge₀.₂₅ under Si", "stack": "Si₀.₇₅Ge₀.₂₅ on Si(001)", "series": ["N on the Si site of Si in a stack of Si₀.₇₅Ge₀.₂₅ on Si(001), by its depth at interface 1, the (001) interface of Si₀.₇₅Ge₀.₂₅ under Si"], "model": "The clean cell has 240 atoms and is 12.2 × 12.2 Å in the plane. It repeats 17 Å of Si₀.₇₅Ge₀.₂₅ and 16 Å of Si, with no vacuum. The cell is a coherent (001) superlattice of 17 Å of Si₀.₇₅Ge₀.₂₅ and 16 Å of Si, with Si's r²SCAN lattice constant in the plane (a = 5.444 Å). The Si₀.₇₅Ge₀.₂₅ is compressed by 0.9%. The alloy is quasi-random, with nearly its mean composition in each plane, and its band edges are those of a small cell that was chosen to match larger random ones'. It was built from the ideal lattices, and r²SCAN relaxed its atoms and, with the alloy ordered, its period.", "method": "Plane-wave PAW DFT in our DFT code, with waves that fade out about a cutoff of 510 eV and end at 561, the one k-point (¼, ¼, ¼) and 0.01 eV of Gaussian smearing. The meta-GGA r²SCAN and the screened hybrid HSE06 each relaxed all the atoms, at a fixed lattice. The learned potential PET-MAD, which knows no charge, relaxed 46 starts near this site and proposed 12 forms. Rough neutral single points, and then the relaxed states' orbitals, suggested which charges could be stable with the Fermi level between about -0.3 and 1.1 eV on HSE06's scale below. No charge past ±4 was tried, nor past ±2 in a cell that differs from the clean one only by an O atom or an added H. r²SCAN relaxed the likeliest forms, and some that were built by rule, with the charge +1, 0 or −1. In each charge that it held, it also relaxed any new form among the lowest two that another learned potential found from those forms and 32 or more distortions. That search had two rounds, whose starts and forms are counted together, repeats included. The second had more and other distortions, and handed up to twice as many forms to r²SCAN. HSE06 relaxed the lowest of them and further starts, with the charge +1, 0 or −1. Each charge's lowest state was then solved again, in every functional, with a free spin and a search for lower electronic states. A charge counts only if it stays at the defect. Its periodic images are removed by this study's own solution of Komsa and Pasquarello's model, with a Gaussian charge and a fitted dipole between layers of calculated permittivity, lined up at the far atoms. As a check, HSE06 relaxed each state again in a cell of twice the area, without that search. A layer's band edges are calculated apart, in the same functional on a k-mesh, and lined up by the potential at its inner atoms. They are the bulk material's, and lack a thin layer's confinement, though a monolayer's are those of the lone sheet. A crystal's have r²SCAN's shift from spin–orbit coupling, which nothing else has, and a glass's lie in the tails of its bands. No energy has vibrations or temperature.", "known_errors": "Against 10 measured levels of dangling bonds at Si and SiC under SiO₂, HSE06 was 0.58 eV off on average (28% of the gap). That failed our check, as it did no better between like cases than predicting no change. On Si its +1/0 levels were on average 0.31 eV too low (28%), and its 0/−1 levels 0.13 eV too high (12%). On SiC those of a C adatom over a second-layer C, which may not be the measured centre, were 2.01 eV too high (62%). Against 46 measured levels of main-group defects in bulk crystals, placed in the middle of such stacks' channels, HSE06 gave a value for 43, and was 0.13 eV off on average (7% of the gap). That missed our marks, but beat predicting no change between like cases. Against 24 measured levels of transition metals placed likewise, HSE06 was 0.18 eV off on average (13% of the gap). That passed our check. Against 7 measured valence offsets of heterojunctions, HSE06 was 0.12 eV off on average (23% of their size). That missed our marks, but beat predicting no change between like cases. HSE06's isotropic hyperfine couplings were a median of 22% from 9 measured ones. That missed our marks, but beat predicting no change between like cases. This stack's HSE06 barrier for holes from Si₀.₇₅Ge₀.₂₅ into Si, as a mean over its interfaces, is 0.04 eV (21%) over the median of 4 laboratories' measurements. A 4×4 k-mesh moved r²SCAN's formation energies of seven defects by up to 0.03 eV (about 1%) in a stack on Si that is 12 Å wide, and a Si vacancy's by 0.18 eV (about 5%) in one of 11 Å. The search for forms had one round unless the method says two, and it can miss a lower one, above all in a glass. After one round, a harder search put some charge over 0.1 eV lower in r²SCAN in 18 of 70 random defects, by 0.55 eV on average (19% of those formation energies) and up to 1.3. After two, a third round did so in 8 of 50 others, by 0.47 eV on average (23% of those formation energies) and up to 1.0. A state with fewer than two unpaired electrons had our DFT code's light search for lower electronic states, and its standard one lowered none of 180 such states. In 139 defects, VASP's r²SCAN levels on the same structures differed by 0.02 eV on average (0.8% of the first layer's HSE06 gap).", "conventions": "Edges, levels and orbitals count from each functional's own valence edge of Si₀.₇₅Ge₀.₂₅, where that layer comes nearest to the defect. A formation energy has the Fermi level there, and exchanges atoms with N₂ molecules and Si. A solid element has its r²SCAN structure, a dense k-mesh, and no spin unless it's Cr, Mn, Fe, Co or Ni. Atoms keep their numbers in the clean stack. The near atoms' places count from the defect's centre, with z across the layers. Each is at its periodic image nearest that, so a bond may cross the cell's edge. An IAO charge is an atom's charge in our DFT code's intrinsic atomic orbitals. A distortion includes any shift of whole layers against each other, which so small a cell can exaggerate.", "the_site_in_the_clean_stack_in_HSE06": {"atoms": [{"atom": "Si125", "bonds_angstrom": ["Si 2.353", "Si 2.357", "Si 2.357", "Si 2.362"], "bond_angles_degrees": [108.9, 109.0, 109.0, 109.3, 110.1, 110.5], "iao_charge": 0.0}]}, "band_edges_eV": {"HSE06": {"Si₀.₇₅Ge₀.₂₅": {"valence": 0.0, "conduction": 0.91}, "Si": {"valence": -0.26, "conduction": 0.86}}, "HISS": {"Si₀.₇₅Ge₀.₂₅": {"valence": 0.0, "conduction": 1.17}, "Si": {"valence": -0.28, "conduction": 1.12}}, "TASK": {"Si₀.₇₅Ge₀.₂₅": {"valence": 0.0, "conduction": 0.83}, "Si": {"valence": -0.25, "conduction": 0.75}}, "r²SCAN": {"Si₀.₇₅Ge₀.₂₅": {"valence": 0.0, "conduction": 0.57}, "Si": {"valence": -0.24, "conduction": 0.52}}, "G₀W₀ from HSE06, in the bulk crystal, on HSE06's scale, with no like correction to the defect's levels": {"known_error": "G₀W₀'s edges aren't shown to be better than the hybrids'. It has no vertex terms or vibrations, its gap of Si is 1.41 eV, or 26% over the 1.12 measured at room temperature, and a start from r²SCAN made seven crystals' gaps 6 to 15% narrower.", "Si₀.₇₅Ge₀.₂₅": {"valence": -0.55, "conduction": 0.62}, "Si": {"valence": -0.81, "conduction": 0.6}}}, "lowest held charges as the Fermi level rises through the gap of Si₀.₇₅Ge₀.₂₅": {"HSE06": ["+1", "0", "−1"], "HISS": ["+1", "0", "−1"], "TASK": ["0", "−1"], "r²SCAN": ["0", "−1"]}, "charge_transition_levels": [{"charges": "+1/0", "eV": {"HSE06": 0.13, "HISS": 0.15, "TASK": -0.14, "r²SCAN": -0.14}, "against Si₀.₇₅Ge₀.₂₅": {"in the gap": ["HSE06", "HISS"], "under the valence edge": ["TASK", "r²SCAN"]}, "in_HSE06": {"both_charges_can_be_the_lowest": true, "mass_weighted_distortion_angstrom_root_u": 5.4, "note": "The two charges differ in their bonds, so the distortion and any relaxation energy include that rebonding, which may have a barrier.", "from the edges of Si₀.₇₅Ge₀.₂₅, eV": {"over_valence": 0.13, "under_conduction": 0.78}, "from the edges of Si, eV": {"over_valence": 0.39, "under_conduction": 0.73}, "at the fixed atoms of charge +1": {"vertical_level_eV": 0.49, "relaxation_energy_eV": 0.36}, "at the fixed atoms of charge 0": {"vertical_level_eV": -0.26, "relaxation_energy_eV": 0.39}, "eV in a cell of twice the area": 0.13}}, {"charges": "0/−1", "eV": {"HSE06": 0.61, "HISS": 0.91, "TASK": 0.52, "r²SCAN": 0.4}, "against Si₀.₇₅Ge₀.₂₅": {"in the gap": ["HSE06", "HISS", "TASK", "r²SCAN"]}, "in_HSE06": {"both_charges_can_be_the_lowest": true, "mass_weighted_distortion_angstrom_root_u": 2.2, "from the edges of Si₀.₇₅Ge₀.₂₅, eV": {"over_valence": 0.61, "under_conduction": 0.3}, "from the edges of Si, eV": {"over_valence": 0.88, "under_conduction": 0.25}, "at the fixed atoms of charge 0": {"vertical_level_eV": 0.8, "relaxation_energy_eV": 0.19}, "at the fixed atoms of charge −1": {"vertical_level_eV": 0.32, "relaxation_energy_eV": 0.29}, "eV in a cell of twice the area": 0.62}}], "U = E(q+1) + E(q−1) − 2E(q), in eV, by q": {"0": {"HSE06": 0.48, "HISS": 0.76, "TASK": 0.66, "r²SCAN": 0.54}}, "charge_states": [{"charge": "+1", "formation_energy_eV": {"HSE06": 1.53, "HISS": 1.64, "r²SCAN": 1.53}, "in_HSE06": {"net_spin_moment_mu_B": 0, "atoms": [{"atom": "N241", "bonds_angstrom": {"Si115": 2.006, "Si131": 2.011, "Si116": 2.012, "Si140": 2.02}, "bond_angles_degrees": [108.8, 109.0, 109.3, 109.3, 110.0, 110.4], "iao_charge": -0.79}], "new_bonds_angstrom": {"Si115–N241": 2.01, "Si116–N241": 2.01, "Si131–N241": 2.01, "Si140–N241": 2.02}, "largest_move_of_a_host_atom_angstrom": {"within 5 Å": 0.35, "beyond": 0.09}, "localised_orbitals": [{"eV": 0.48, "spin": "both", "filling": 0.0, "share_on_the_near_atoms": 0.62, "largest_shares": {"Si140": 0.09, "N241": 0.08, "Si116": 0.08, "Si131": 0.08}}], "included_correction_for_periodic_images_eV": 0.06, "near_atoms_angstrom": {"N241": [0.16, -0.47, 0.34], "Si115": [-1.4, -0.97, -0.81], "Si131": [-0.36, 1.08, 1.51], "Si116": [1.72, 0.03, -0.83], "Si140": [0.69, -2.03, 1.51], "Si129": [-1.05, 3.07, 0.35], "Si101": [1.32, 1.86, -2.33], "Si108": [-2.19, 0.72, -2.33], "Si148": [-2.22, 0.68, 2.98], "Si126": [3.7, 0.72, 0.36], "Si141": [1.37, 1.89, 2.98], "Si128": [-3.37, -1.68, 0.37], "Si110": [2.5, -1.7, -2.3], "Ge105": [-1.0, -2.82, -2.34], "Ge111": [0.77, 3.77, -1.02], "Si91": [-0.44, 1.32, -3.76], "Ge119": [-2.94, 2.57, -1.02]}}, "change of HSE06's formation energy in a cell of twice the area, eV": 0.0, "higher_forms_without_the_electronic_search": {"HSE06": [{"eV_higher": 0.2, "net_spin_moment_mu_B": 0, "new_bonds_angstrom": {"Si115–N241": 1.85, "Si116–N241": 1.86, "Si131–N241": 1.85}}], "r²SCAN": [{"eV_higher": 0.14, "net_spin_moment_mu_B": 0, "new_bonds_angstrom": {"Si115–N241": 1.86, "Si116–N241": 1.87, "Si131–N241": 1.86}}, {"eV_higher": 0.18, "net_spin_moment_mu_B": 0, "new_bonds_angstrom": {"Si116–N241": 1.87, "Si131–N241": 1.87, "Si140–N241": 1.87}}, {"eV_higher": 0.74, "net_spin_moment_mu_B": 0, "new_bonds_angstrom": {"Si115–Si131": 2.48, "Si115–N241": 1.8, "Si116–N241": 1.81, "Si140–N241": 1.82}, "broken_bonds_angstrom": {"Ge105–Si115": 3.47}}, {"eV_higher": 0.89, "net_spin_moment_mu_B": 0, "new_bonds_angstrom": {"Si115–Si140": 2.47, "Si115–N241": 1.79, "Si116–N241": 1.82, "Si131–N241": 1.81}, "broken_bonds_angstrom": {"Si108–Si115": 3.58}}, {"eV_higher": 0.94, "net_spin_moment_mu_B": 0, "new_bonds_angstrom": {"Si115–N241": 1.81, "Si116–N241": 1.82, "Si131–Si140": 2.47, "Si131–N241": 1.8}, "broken_bonds_angstrom": {"Si129–Si131": 3.6}}]}}, {"charge": "0", "formation_energy_eV": {"HSE06": 1.66, "HISS": 1.79, "r²SCAN": 1.39}, "in_HSE06": {"net_spin_moment_mu_B": 1, "atoms": [{"atom": "N241", "bonds_angstrom": {"Si115": 1.831, "Si131": 1.835, "Si116": 1.838}, "bond_angles_degrees": [117.9, 118.4, 119.3], "iao_charge": -0.96}, {"atom": "Si140", "bonds_angstrom": {"Si150": 2.318, "Si130": 2.319, "Si145": 2.327}, "bond_angles_degrees": [111.2, 112.9, 113.2], "iao_charge": -0.04, "iao_charge_in_the_clean_stack": 0.0}], "new_bonds_angstrom": {"Si115–N241": 1.83, "Si116–N241": 1.84, "Si131–N241": 1.83}, "largest_move_of_a_host_atom_angstrom": {"within 5 Å": 0.42, "beyond": 0.14}, "hirshfeld_spins": {"Si140": 0.48}, "hyperfine_couplings_MHz": [{"atom": "Si140", "isotope": "Si-29", "isotropic": -248.4, "principal_values": [-377.4, -183.9, -183.8]}, {"atom": "Si152", "isotope": "Si-29", "isotropic": -30.9, "principal_values": [-39.6, -27.2, -26.0]}, {"atom": "N241", "isotope": "N-14", "isotropic": 27.5, "principal_values": [24.9, 24.9, 32.6]}, {"atom": "Si130", "isotope": "Si-29", "isotropic": 8.6, "principal_values": [5.6, 9.2, 10.9]}], "included_correction_for_periodic_images_eV": 0.0, "near_atoms_angstrom": {"N241": [0.0, 0.0, 0.0], "Si115": [-1.4, -0.79, -0.87], "Si131": [-0.39, 1.16, 1.37], "Si116": [1.61, 0.15, -0.88], "Si140": [0.84, -2.45, 1.82], "Si129": [-1.09, 3.16, 0.34], "Si101": [1.34, 1.94, -2.4], "Si108": [-2.26, 0.77, -2.41], "Si141": [1.35, 1.84, 2.93], "Si148": [-2.18, 0.67, 2.93], "Ge105": [-1.0, -2.74, -2.31], "Si126": [3.64, 0.68, 0.34], "Si110": [2.45, -1.66, -2.26], "Si128": [-3.33, -1.62, 0.35], "Ge111": [0.76, 3.81, -1.04], "Si91": [-0.46, 1.36, -3.79], "Ge119": [-2.96, 2.6, -1.04], "Si145": [-1.04, -2.97, 3.09], "Si150": [2.64, -1.74, 3.1], "Si130": [1.47, -4.16, 0.39]}}, "change of HSE06's formation energy in a cell of twice the area, eV": 0.01, "higher_forms_without_the_electronic_search": {"HSE06": [{"eV_higher": 0.33, "net_spin_moment_mu_B": 1, "new_bonds_angstrom": {"Si115–N241": 2.0, "Si116–N241": 2.01, "Si131–N241": 2.01, "Si140–N241": 2.03}}], "r²SCAN": [{"eV_higher": 0.06, "net_spin_moment_mu_B": 1, "new_bonds_angstrom": {"Si115–N241": 1.84, "Si131–N241": 1.84, "Si140–N241": 1.84}}, {"eV_higher": 0.11, "net_spin_moment_mu_B": 1, "new_bonds_angstrom": {"Si116–N241": 1.84, "Si131–N241": 1.84, "Si140–N241": 1.84}}, {"eV_higher": 0.31, "net_spin_moment_mu_B": 1, "new_bonds_angstrom": {"Si115–N241": 2.01, "Si116–N241": 2.02, "Si131–N241": 2.02, "Si140–N241": 2.05}}]}}, {"charge": "−1", "formation_energy_eV": {"HSE06": 2.27, "HISS": 2.7, "r²SCAN": 1.79}, "in_HSE06": {"net_spin_moment_mu_B": 0, "atoms": [{"atom": "N241", "bonds_angstrom": {"Si115": 1.811, "Si131": 1.819, "Si116": 1.82}, "bond_angles_degrees": [119.3, 120.1, 120.4], "iao_charge": -0.99}], "new_bonds_angstrom": {"Si115–N241": 1.81, "Si116–N241": 1.82, "Si131–N241": 1.82}, "largest_move_of_a_host_atom_angstrom": {"within 5 Å": 0.43, "beyond": 0.16}, "localised_orbitals": [{"eV": 0.27, "spin": "both", "filling": 1.0, "share_on_the_near_atoms": 0.53, "largest_shares": {"Si140": 0.36, "N241": 0.08}}], "included_correction_for_periodic_images_eV": 0.04, "near_atoms_angstrom": {"N241": [-0.06, 0.16, -0.12], "Si116": [1.59, 0.17, -0.89], "Si131": [-0.4, 1.18, 1.35], "Si115": [-1.42, -0.76, -0.89], "Si140": [0.78, -2.22, 1.66], "Si101": [1.34, 1.96, -2.41], "Si129": [-1.09, 3.19, 0.34], "Si108": [-2.28, 0.79, -2.42], "Si141": [1.34, 1.82, 2.92], "Si148": [-2.17, 0.66, 2.92], "Ge105": [-1.0, -2.73, -2.29], "Si110": [2.44, -1.65, -2.24], "Si126": [3.62, 0.66, 0.35], "Si128": [-3.32, -1.62, 0.35], "Ge111": [0.75, 3.82, -1.03], "Si91": [-0.46, 1.37, -3.78], "Ge119": [-2.97, 2.61, -1.04]}}, "change of HSE06's formation energy in a cell of twice the area, eV": 0.01, "higher_forms_without_the_electronic_search": {"r²SCAN": [{"eV_higher": 0.07, "net_spin_moment_mu_B": 0, "new_bonds_angstrom": {"Si115–N241": 1.82, "Si131–N241": 1.82, "Si140–N241": 1.82}}, {"eV_higher": 0.13, "net_spin_moment_mu_B": 0, "new_bonds_angstrom": {"Si116–N241": 1.83, "Si131–N241": 1.82, "Si140–N241": 1.82}}, {"eV_higher": 0.42, "net_spin_moment_mu_B": 0, "new_bonds_angstrom": {"Si115–N241": 2.0, "Si116–N241": 2.02, "Si131–N241": 2.03, "Si140–N241": 2.06}}]}}], "agreement_of_the_functionals": {"formation_energies_of_one_sign": "3 of 3"}, "run_times": ["r²SCAN relaxation in our DFT code (240 atoms): 38 s on 16 vCPUs (AMD EPYC).", "search of the defect's forms with the learned potential PET-MAD, 2 runs (240 atoms): 176 to 236 s each on 16 vCPUs (AMD EPYC).", "r²SCAN single point with a search for lower states in our DFT code (240 atoms): 121 s on 16 vCPUs (AMD EPYC).", "r²SCAN rough single points on the proposed forms in our DFT code, 4 runs (240 atoms): 65 to 140 s each on 16 vCPUs (AMD EPYC, AMD EPYC 9755, Intel Xeon).", "r²SCAN relaxation in our DFT code, 19 runs (240 atoms): 10 to 21 s each on one H100.", "relaxations with a learned potential, and not DFT, 6 runs (240 atoms): 5 to 8 s each on one shared H100.", "r²SCAN single point with a search for lower states in our DFT code, 3 runs (240 atoms): 12 to 14 s each on one H100.", "HSE06 relaxation in our DFT code, 2 runs (240 to 480 atoms): 15 to 34 s each on one H200.", "HSE06 single point with a search for lower states in our DFT code (240 atoms): 36 s on one H200.", "HSE06 relaxation in our DFT code, 8 runs (240 to 480 atoms): 15 to 59 s each on one H100.", "HSE06 single point with a search for lower states in our DFT code, 7 runs (240 atoms): 39 to 51 s each on one H100.", "HISS single point with a search for lower states in our DFT code, 3 runs (240 atoms): 51 to 57 s each on one H100.", "HISS single point with a search for lower states in our DFT code (240 atoms): 59 s on one H200.", "TASK single point with a search for lower states in our DFT code, 3 runs (240 atoms): 13 to 14 s each on one H100.", "TASK single point with a search for lower states in our DFT code (240 atoms): 140 s on 16 vCPUs (AMD EPYC)."]}